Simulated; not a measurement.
{"formula": "LaNiSb", "space_group": "F-43m", "property": "lattice thermal conductivity", "of": {"temperature_K": 300}, "method": {"name": "the phonons' Boltzmann equation with three-phonon, four-phonon and isotope scattering, and wave-like tunnelling between branches, on forces from r²SCAN", "program": "The DFT code, phono3py 4.13 and FourPhonon 1.3, with our own scripts for the force constants", "known_error": "In our test of r²SCAN near 300 K on 7 crystals with such strongly damped phonons, it was typically a factor of 1.4 from the measured value, and mostly too low."}, "notes": ["The crystal is taken as perfectly ordered, and any mixing of its elements on one kind of site, as in a solid solution, would usually lower the conductivity, and greatly if their masses differ widely.", "The conductivity is a mean over directions, for the perfect lattice as it is at 0 K, whether or not that survives to this temperature.", "The force constants were fitted to the forces in 78 randomly displaced supercells, with Born charges found by perturbation theory with r²SCAN.", "The strongest bonds set the cubic forces' share, which says little of a loosely held atom.", "The carriers' medians are weighted by the heat that each mode carries, and that of the free path needn't be the product of the other two. These medians follow whichever modes still carry the heat, so more scattering can raise them.", "Branches are counted from the lowest at each wavevector.", "The phonons' mesh has 4,913 wavevectors, and a listed mode's share of the heat is that of all its equivalent wavevectors together. The modes nearest Γ also stand for the longer waves that the mesh misses, so their shares, and those of the lowest frequencies, depend on the mesh. The four-phonon rates are sampled at random, so the lifetime and share of a mode that is scattered mostly that way can be far off.", "Tunnelling between branches is in the conductivity, and is left out of the shares of the heat and of the medians.", "Wavevectors q are in the reciprocal axes of the conventional cell.", "The values leave out spin–orbit coupling."], "caution": "Some of these results are doubtful; see the notes after them.", "values": {"conductivity_W_per_m_K": 1.5, "isotopically_pure_conductivity_W_per_m_K": 1.5, "conductivity_in_100_nm_grains_W_per_m_K": 1.4, "frequency_below_which_heat_is_carried_in_100_nm_grains_cm-1": {"50%": 74, "90%": 148}, "percent_of_heat_by_the_lowest_three_branches_in_100_nm_grains": 65, "lattice_thermal_diffusivity_mm2_per_s": 0.9, "isochoric_heat_capacity_MJ_per_m3_K": 1.68, "heat_carriers": {"median_free_path_nm": 3.9, "median_speed_km_per_s": 2.0, "median_lifetime_ps": 1.8, "percent_of_heat_capacity_that_carries_half_the_heat": 5.3}, "frequency_below_which_heat_is_carried_cm-1": {"50%": 71, "90%": 147}, "percent_of_heat_by_frequency_cm-1": {"0 to 20": 5, "20 to 40": 20, "40 to 60": 14, "60 to 80": 18, "80 to 100": 10, "100 to 120": 5, "120 to 140": 13, "140 to 160": 14, "over 160": 1}, "percent_of_heat_by_branch": {"1": 14, "2": 25, "3": 28, "4": 1, "5": 2, "6": 6, "7 to 9": 23}, "modes_that_carry_the_most_heat": [{"branch": 3, "at": "q = (2/17, 0, 0)", "equivalent_wavevectors": 6, "frequency_cm-1": 30, "speed_km_per_s": 4.9, "lifetime_ps": 21, "percent_of_heat": 4.4}, {"branch": 2, "at": "q = (2/17, 2/17, 0)", "equivalent_wavevectors": 12, "frequency_cm-1": 27, "speed_km_per_s": 3.1, "lifetime_ps": 22, "percent_of_heat": 3.2}, {"branch": 3, "at": "q = (3/17, 1/17, 1/17)", "equivalent_wavevectors": 24, "frequency_cm-1": 45, "speed_km_per_s": 4.5, "lifetime_ps": 3.7, "percent_of_heat": 2.1}, {"branch": 2, "at": "q = (3/17, 3/17, 1/17)", "equivalent_wavevectors": 24, "frequency_cm-1": 40, "speed_km_per_s": 2.9, "lifetime_ps": 9.5, "percent_of_heat": 2.0}, {"branch": 2, "at": "q = (1/17, 1/17, 1/17)", "equivalent_wavevectors": 8, "frequency_cm-1": 14, "speed_km_per_s": 2.8, "lifetime_ps": 20, "percent_of_heat": 2.0}, {"branch": 1, "at": "q = (1/17, 1/17, 1/17)", "equivalent_wavevectors": 8, "frequency_cm-1": 14, "speed_km_per_s": 2.8, "lifetime_ps": 20, "percent_of_heat": 2.0}, {"branch": 3, "at": "q = (1/17, 1/17, 1/17)", "equivalent_wavevectors": 8, "frequency_cm-1": 20, "speed_km_per_s": 3.9, "lifetime_ps": 9.2, "percent_of_heat": 1.8}, {"branch": 3, "at": "q = (5/17, 1/17, 1/17)", "equivalent_wavevectors": 24, "frequency_cm-1": 70, "speed_km_per_s": 3.9, "lifetime_ps": 4.0, "percent_of_heat": 1.4}], "heat_capacity_weighted_anharmonic_linewidth_percent_of_frequency": 6.3, "cubic_forces_at_classical_thermal_displacements_percent_of_harmonic": 15, "four_phonon_percent_of_heat_carrying_phonons_scattering": 23, "tunnelling_percent_of_conductivity": 12}, "structure": {"cell": {"a": 6.603}, "sites": [["La", "4a", 0, 0, 0], ["Ni", "4c", 0.25, 0.25, 0.25], ["Sb", "4b", 0.5, 0.5, 0.5]], "relaxed_in": "r²SCAN", "starting_structure": "a calculated one from the Open Quantum Materials Database"}, "ground_state": {"method": "r²SCAN", "program": "dft", "energy_above_hull_meV_per_atom": 88, "magnetic_order": "none"}, "notes_on_the_results": {"notes": ["The conductivity would be 31% higher without four-phonon scattering, and 4% lower in the relaxation-time approximation.", "Our own correction for the longest sound waves, which phono3py's mesh samples poorly, gives 5% of the conductivity.", "The grains' walls are taken to scatter every phonon. The conductivity in grains includes 0.18 W/(m K) of tunnelling, which was calculated again with the walls' scattering added to the modes' widths.", "Tunnelling isn't calculated again for the mean values without four-phonon scattering and with one isotope of each element, but is held at 0.19 W/(m K).", "By the fitted force constants, the lowest optical mode at Γ is 108 cm⁻¹, with 78% of its kinetic energy on Ni and 19% on Sb; and the lowest mode of the waves that double the cell, at X, is 55 cm⁻¹, moving the atoms mostly across the wavevector, with 36% of its kinetic energy on Ni, 33% on La and 31% on Sb. A mode can be low because its atoms are heavy, so these shares needn't show which atom is held most loosely.", "At 300 K its phonons are strongly damped. Heat then also shifts their frequencies, which is left out, and can change the value by a third or more.", "A separate calculation of its harmonic spectrum, by frozen waves, found no imaginary mode at its own wavevectors.", "The remaining notes are on the crystal's structure and ground state.", "Another structure of this formula, one from the Materials Project in space group P6_3/mmc, lies 33 meV per atom below the crystal.", "Without spin–orbit coupling, a narrow gap in r²SCAN of a compound of Sb, Te, Hg or Tl can be too wide as well as too narrow."]}, "run_times": {"this_property": ["Drawing of randomly displaced supercells: 1 s on 4 vCPUs (AMD EPYC).", "r²SCAN single point, 76 runs: from 21 s (18 atoms, 12 k-points) to 75 s (27 atoms, 16 k-points) on 4 vCPUs (Intel Xeon), summing to 54 min.", "r²SCAN single point, 6 runs (30 atoms): from 9 s (16 k-points) to 41 s (30 k-points) on 16 vCPUs, summing to 2.7 min.", "r²SCAN DFPT permittivity and Born charges with their ground state (3 atoms, 7×7×7 k-mesh, further k-points of its own for the field's response): 29 s on 4 vCPUs (Intel Xeon).", "phono3py and FourPhonon, phonon Boltzmann transport with three-phonon scattering and randomly sampled four-phonon processes, after a fit of force constants to given forces (3 atoms, 4,913 three-phonon q-points): 91 s on 16 vCPUs (AMD EPYC).", "Together these used 4.8 vCPU-hours."]}}